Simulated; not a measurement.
{"formula": "Y4AlSe2", "space_group": "Cmcm", "property": "optical response and colour of a metal", "method": {"name": "r²SCAN+rVV10", "program": "dft", "known_error": "In our tests on 21 metals, its reflectance near 633 nm missed the measured one by 4 percentage points in the median, but by 19 to 28 in copper, TiN and AuAl₂, and in an earlier test by 38 in VN."}, "notes": ["The spectrum is that of independent particles, without local fields or spin–orbit coupling. The free electrons' damping isn't calculated, but taken as 0.1 eV. The transitions between bands are smeared by 0.1 eV, and their lifetimes, which would smooth peaks and dips, are left out.", "A reflectance is a flat surface's at normal incidence, and the colour is that of its mirror reflection in daylight. They and ε are means over polarisations. The film is free-standing and has that mean ε, and the sunlight is AM1.5G. The sphere is far smaller than the wavelength, and a value for a range is a mean over photon energy.", "The lowest plasmon is taken as the first energy at which ε₁ rises through zero with an ε₂ under 2, or under 5 if that zero is sharp. The strongest peak of energy loss can lie far higher. Over 8 eV ε₁ often grazes zero, so the plasmon can be many eV wide, and another zero could have counted. Its energy hasn't been tested against measurement."], "structure": {"cell": {"a": 3.993, "b": 13.345, "c": 13.751}, "sites": [["Y", "4a", 0, 0, 0], ["Y", "4c", 0, 0.4367, 0.25], ["Y", "8f", 0, 0.2745, 0.6251], ["Al", "4c", 0, 0.1043, 0.25], ["Se", "8f", 0, 0.3622, 0.0592]], "relaxed_in": "r²SCAN+rVV10", "starting_structure": "a calculated one from the Alexandria database"}, "values": {"unscreened_plasma_energy_of_free_electrons_eV": 2.14, "least_unscreened_plasma_energy_over_polarisations_eV": 1.55, "polarisation_of_plasmon_and_onset": "along a", "lowest_plasmon_eV": 13.58, "interband_onset_eV": null, "reflectance_percent": {"450 nm": 41, "550 nm": 41, "633 nm": 44, "650 nm": 45}, "permittivity_at_633_nm": {"ε1": 1.5, "ε2": 13}, "interband_ε2": {"0.5 eV": 46, "0.75 eV": 32, "1 eV": 17, "1.25 eV": 16, "1.5 eV": 14, "2 eV": 13, "3 eV": 6.5, "5 eV": 6.0}, "colour_CIELAB": {"L*": 71, "a*": 1, "b*": 2, "C*": 2}, "sunlight_absorbed_by_an_opaque_piece_percent": 53, "daylight_through_a_10_nm_film_percent": 37, "width_of_hyperbolic_range_eV": 0.0, "absorption_of_a_small_sphere_in_water_um2_per_um3": {"400 to 700 nm": 23, "700 to 1350 nm": 8.4}, "mean_interband_ε2_from_800_to_2500_nm": 22}, "ground_state": {"method": "r²SCAN+rVV10", "program": "dft", "energy_above_hull_meV_per_atom": 34, "magnetic_order": "none"}, "notes_on_the_results": {"notes": ["The free electrons' plasma energy is 2.14 eV (2.6 along a, 2.2 along b and 1.5 along c). The plasmon is given for light polarised along a, where the crystal conducts best. That polarisation's ε₁ first rises through zero at 0.63 eV, but with an ε₂ of 46 that is too damped to count as a plasmon. The lowest zero that is sharp, or has little loss, is the plasmon at 13.58 eV.", "For light polarised along a, the ε₂ of the transitions between bands is already over 1 at 0.3 eV, the lowest energy that is looked at, so no onset is given. A clear window, in which it stays under 1 just above the plasmon, is looked for only where the plasmon lies under 5 eV.", "At 633 nm, depending on the polarisation, it reflects 43% along a, 42% along b and 48% along c, a contrast of 5 points by the unrounded values.", "Between 0.5 and 5 eV, a small sphere of it in water absorbs with its most prominent peak at 3.00 eV, where its cross-section for each volume is 38 μm² per μm³ and ε is −0.68 + 5.7i for the polarisation that absorbs most. By 5 eV that cross-section has risen further, to 57. The sphere's plasmon needs ε₁ near −3.5 and a small ε₂.", "From 6.48 eV to 8 eV, the highest that is looked at, ε₁ is negative for one polarisation and positive for another, and that is the widest of several such stretches. But to count as hyperbolic it has to be larger in size than ε₂ in both, and no such range is 0.05 eV wide. Within that stretch it comes nearest at 7.20 eV, where ε is −0.71 + 4.5i along a, −0.11 + 4.8i along b and 0.80 + 4.3i along c."]}, "run_times": {"this_property": ["r²SCAN+rVV10 single point with independent-particle optics (14 atoms, 192 k-points, 222 bands, k·p interpolation between the k-points): 68 s on 16 vCPUs (AMD EPYC)."]}}